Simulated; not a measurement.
{"title": "On CuCl₂(001), one Cu atom takes 1 dmpe", "sort": "ligand addition", "process": "A model of a step in thermal atomic layer etching. Materials and reagents are varied systematically, so this pair needn't be a known or workable etch.", "surface": "CuCl₂(001). The reacting atom is one of the top Cu atoms, chosen for its low coordination. It starts with 4 Cl as neighbours, of which no Cl is terminal.", "notation": "Each energy is that of its equation's right side less the left, so it's negative where energy is released. What isn't in square brackets is a gas. dmpe is 1,2-bis(dimethylphosphino)ethane.", "series": [{"series": "On chlorides, heavier halides and chlorinated surfaces, a metal atom takes 1 dmpe", "what_changes": "the surface", "here": "CuCl₂(001)"}, {"series": "On CuCl₂(001), one Cu atom takes 1 of a neutral base", "what_changes": "the ligand", "here": "dmpe"}], "method": {"slab": "The slab was cut from the crystal, at r²SCAN+rVV10's lattice, as a stoichiometric and nonpolar one whose ending the learned potential PET-MAD chose. Both its sides were relaxed in r²SCAN+rVV10 before its lowest atoms were held. Its ions start in high spin, all parallel. The searches for lower electronic states keep that order, and no Hubbard U is used. For this record DFT relaxed all but the 30 held atoms of the slab's 90 (Cu₃₀Cl₆₀), in a periodic cell of 13.04 by 13.04 Å at 101° (1.67 nm²) that is 27.5 Å high.", "dft": "Plane-wave PAW DFT in our DFT code, with a cutoff of 570 eV (around which the plane waves fade out), the Γ point alone, Gaussian smearing of 0.02 eV and a dipole correction. Each gas is one molecule in a box, at the same cutoff. Structures were converged on r²SCAN+rVV10's own forces, to 0.03 eV/Å unless a doubt says otherwise, by our optimiser, in which a learned potential only chooses the next point. Each energy is then a single point with a search for lower electronic states, magnetic ones included. The values in HSE06-D3(BJ), rev-vdW-DF2 and RPBE are such single points on r²SCAN+rVV10's structures, and not those methods' own minima or saddles. RPBE has no dispersion term, so can put a state that dispersion binds, as it does a large adsorbed molecule, far too high.", "search": "Each changed surface was searched with the potential PET-MAD-S 1.6, learned from r²SCAN without spin, with D3(BJ) added, in 144 to 480 relaxations from random starts, short hot dynamics, ligands placed anew and hops of anions. The lowest forms were then annealed and ranked again by a second learned potential, for further starts. Only forms in which every ligand is whole and bonded to the reacting atom, and no other metal atom has moved by over 1.6 Å, were counted. Those counts include a deeper search, from new starts and with more moves of anions, for the surface without its Cu atom and 2 Cl. The vacancy was also searched without the limit on moves, which gained 0.1 eV at most. Molecules' shapes and spins were searched with the learned potential OrbMol-v2. DFT relaxed the lowest one or few of each, and its own lowest is given. A lower form may exist.", "crystal": "The bulk crystal is CuCl₂ in the space group C2/m, relaxed in r²SCAN+rVV10, with a 7×7×4 mesh of k-points. It starts as a ferromagnet, and its largest moment in μB ends at 0.7 in HSE06-D3(BJ), 0.5 in RPBE, 0.5 in rev-vdW-DF2 and 0.6 in r²SCAN+rVV10."}, "known_errors": ["This sort of step hasn't been checked against measurements on surfaces.", "A search with twice the effort and another seed led DFT to a form of one of the changed surfaces over 0.1 eV lower in 11 of 46 repeated cases (by up to 1.33 eV). Those repeats were made without any deeper search. On halides, slabs with 1.5 to 2.1 times the atoms changed 12 cases' energies by 0.076 eV on average (2.1% of their mean size), and by at most 0.22. VASP, on the same structures and where it found the same total moments, changed 26 cases' energies by 0.035 eV on average (1.3% of their mean size), and by at most 0.18. A finer k-mesh changed 24 cases' energies by 0.007 eV on average (0.2% of their mean size), and by at most 0.08.", "With two or more ligands on the atom, one search alone can miss a far lower form. ", "Molecules and crystals passed our check of the changes between like cases, against measured or tabulated enthalpies, which include the vibrations that these energies lack. r²SCAN+rVV10's mean errors, with their shares of the enthalpies' mean size, were 0.17 eV (5%) for 19 sublimations of halides, 0.10 eV (9%) for 13 gaseous dimers and adducts, 0.31 eV (33%) for 9 gas reactions that each exchange two to four F for Cl (half of it from InF₃ alone) and 0.33 eV (35%) for 4 reactions that form gaseous acetylacetonates. In the first two groups its values mostly lie above the enthalpies. On r²SCAN+rVV10's structures the four shares were 4, 8, 50 and 52% in HSE06-D3(BJ); 11, 10, 39 and 46% in rev-vdW-DF2; 43, 42, 41 and 53% in RPBE; 4, 5, 35 and 24% in ωB97M-V.", "Energies are electronic ones, extrapolated to no smearing, with no zero-point, thermal or entropy terms and no spin–orbit coupling. They hold for this slab and coverage, and the slab's size wasn't varied for this case.", "These are differences between minima. No barrier was calculated, nor any decomposition of the ligands, and each gas is the one written molecule, though some would condense or form larger ones."], "values": [{"quantity": "energy to take up the last ligand", "definition": "[the starting surface] + dmpe → [the surface with 1 dmpe on its Cu atom]", "eV": {"r²SCAN+rVV10": -1.63, "HSE06-D3(BJ)": -1.6, "rev-vdW-DF2": -2.05, "RPBE": -0.51}, "agreement": "The 3 methods with dispersion agree on the sign, and span 0.45 eV, or 28% of r²SCAN+rVV10's value. RPBE, without dispersion, has the same sign as r²SCAN+rVV10."}, {"quantity": "energy for the atom to leave with its ligands", "definition": "[the surface with 1 dmpe on its Cu atom] → [the surface without its Cu atom and 2 Cl] + CuCl₂(dmpe)", "eV": {"r²SCAN+rVV10": 2.84, "HSE06-D3(BJ)": 3.02, "rev-vdW-DF2": 2.84, "RPBE": 0.29}, "agreement": "The 3 methods with dispersion agree on the sign, and span 0.18 eV, or 6% of r²SCAN+rVV10's value. RPBE, without dispersion, has the same sign as r²SCAN+rVV10."}, {"quantity": "energy for the atom to leave as its plain halide", "definition": "[the starting surface] → [the surface without its Cu atom and 2 Cl] + CuCl₂", "eV": {"r²SCAN+rVV10": 3.57, "HSE06-D3(BJ)": 3.71, "rev-vdW-DF2": 2.79, "RPBE": 1.26}, "agreement": "The 3 methods with dispersion agree on the sign, and span 0.92 eV, or 26% of r²SCAN+rVV10's value. RPBE, without dispersion, has the same sign as r²SCAN+rVV10."}, {"quantity": "energy of the whole removal from this site", "definition": "[the starting surface] + dmpe → [the surface without its Cu atom and 2 Cl] + CuCl₂(dmpe)", "eV": {"r²SCAN+rVV10": 1.21, "HSE06-D3(BJ)": 1.42, "rev-vdW-DF2": 0.78, "RPBE": -0.22}, "agreement": "The 3 methods with dispersion agree on the sign, and span 0.64 eV, or 53% of r²SCAN+rVV10's value. RPBE, without dispersion, has the opposite sign to r²SCAN+rVV10."}, {"quantity": "energy of the whole removal from the bulk crystal", "definition": "[one Cu atom's share of the bulk crystal] + dmpe → CuCl₂(dmpe)", "eV": {"r²SCAN+rVV10": -0.35, "HSE06-D3(BJ)": -0.17, "rev-vdW-DF2": -0.44, "RPBE": -0.94}, "agreement": "The 3 methods with dispersion agree on the sign, and span 0.27 eV, or 77% of r²SCAN+rVV10's value. RPBE, without dispersion, has the same sign as r²SCAN+rVV10."}], "notes": ["In 4 of the slabs the program warned of a lower magnetic state than the order that is kept.", "In the search for the surface with 1 dmpe on its Cu atom, the learned potential met a form 1.47 eV below its own lowest, in which a ligand broke up or bonded to another atom than a metal's, and which DFT didn't calculate. That form was passed over, so the state may be metastable.", "With 1 dmpe, the Cu atom has moved 2.5 Å from its site, and is already partly removed.", "In RPBE and rev-vdW-DF2 a slab has next to no gap where r²SCAN+rVV10 gives it one, so those values are less sure.", "HSE06-D3(BJ)'s values are less sure, since the program warned of the surface with 1 dmpe on its Cu atom and the surface without its Cu atom and 2 Cl (changed order, lower energy magnetic state).", "rev-vdW-DF2's values are less sure, since the program warned of the starting surface, the surface with 1 dmpe on its Cu atom, the surface without its Cu atom and 2 Cl and CuCl₂ (lower energy magnetic state, changed order, unconfirmed state, fractionally occupied shell).", "RPBE's values are less sure, since the program warned of the starting surface, the surface with 1 dmpe on its Cu atom, the surface without its Cu atom and 2 Cl and CuCl₂ (lower energy magnetic state, changed orbitals)."], "states": {"about": "All of these are r²SCAN+rVV10's, unless a key names another method. An atom's number is its place in the cell, and a bonded neighbour is any atom within about 1.3 times the sum of the covalent radii. Atoms' moments are Hirshfeld's. A slab's gap and edges are those of the whole thin slab at its k-points, surface states and underside included, so they aren't the material's own. Where a molecule has no bound empty level, its LUMO is a state of its box. The dipole is the whole cell's, and is positive where its positive end is on top. Numbers differ from state to state. Positions are those of the reacting atom, its ligands and their bonded neighbours, or of the atoms around a vacancy, with the vacuum along +z.", "each": [{"state": "the starting surface", "formula": "Cu₃₀Cl₆₀", "bonded_neighbours_Å": {"Cu22": "Cl46 2.28, Cl54 2.28, Cl73 2.28, Cl81 2.28"}, "bonds_that_tie_it_to_the_surface_Å": {"Cu22": [2.28, 2.28, 2.28, 2.28]}, "bader_charges_e": {"Cu22": 1.01}, "moments_muB": {"cell": 30.0, "Cu22": 0.58, "sizes on the other Cu": "0.58 to 0.58"}, "gap_eV": {"r²SCAN+rVV10": 0.87, "HSE06-D3(BJ)": 2.53}, "band_edges_from_the_vacuum_eV": {"r²SCAN+rVV10": {"highest_filled": -7.12, "lowest_empty": -6.25}, "HSE06-D3(BJ)": {"highest_filled": -7.99, "lowest_empty": -5.46}}, "dipole_e_Å": 0.0, "positions_Å": "Cu22 5.84 7.99 13.11; Cl46 7.50 8.77 11.75; Cl54 5.40 6.21 11.75; Cl73 6.27 9.77 14.47; Cl81 4.18 7.21 14.47"}, {"state": "the surface with 1 dmpe on its Cu atom", "formula": "Cu₃₀P₂C₆H₁₆Cl₆₀", "other_starts_relaxed_by_dft_lie_higher_by_eV": [0.05, 0.09], "bonded_neighbours_Å": {"Cu22": "P91 2.28, P96 2.32, Cl73 2.34, Cl81 2.42, Cl55 2.43"}, "bonds_that_tie_it_to_the_surface_Å": {"Cu22": [2.34, 2.42, 2.43]}, "ligands'_bonds_to_metal_atoms_Å": ["dmpe: P91–Cu22 2.28, P96–Cu22 2.32"], "rise_from_its_starting_place_Å": 2.52, "bader_charges_e": {"Cu22": 0.71, "P91": 1.82, "P96": 1.82, "sum over the ligands": 0.75}, "moments_muB": {"cell": 30.0, "Cu22": 0.44, "P96": 0.16, "sizes on the other Cu": "0.57 to 0.60"}, "gap_eV": {"r²SCAN+rVV10": 0.39, "HSE06-D3(BJ)": 2.0}, "band_edges_from_the_vacuum_eV": {"r²SCAN+rVV10": {"highest_filled": -4.52, "lowest_empty": -4.13}, "HSE06-D3(BJ)": {"highest_filled": -5.29, "lowest_empty": -3.29}}, "dipole_e_Å": 2.23, "positions_Å": "Cu22 6.13 7.82 15.63; Cl55 7.74 6.41 14.49; Cl73 6.21 9.94 14.62; Cl81 4.14 7.29 14.36; P91 4.91 6.90 17.32; C92 4.33 5.19 17.31; C93 3.42 7.91 17.60; C94 5.87 7.07 18.87; C95 6.66 8.37 18.84; P96 7.62 8.50 17.27; C97 9.01 7.37 17.52; C98 8.30 10.17 17.34; H99 3.79 4.98 18.24; H100 3.67 5.03 16.46; H101 5.18 4.51 17.22; H102 3.67 8.96 17.65; H103 2.93 7.60 18.53; H104 2.74 7.76 16.76; H105 6.55 6.21 18.92; H106 5.21 7.01 19.74; H107 7.34 8.46 19.69; H108 5.98 9.23 18.87; H109 9.70 7.45 16.69; H110 9.53 7.61 18.46; H111 8.66 6.34 17.55; H112 8.83 10.32 18.29; H113 8.98 10.33 16.51; H114 7.49 10.90 17.25"}, {"state": "dmpe", "formula": "P₂C₆H₁₆", "bader_charges_e": {"P6": 1.57}}, {"state": "the surface without its Cu atom and 2 Cl", "formula": "Cu₂₉Cl₅₈", "other_starts_relaxed_by_dft_lie_higher_by_eV": [0.18, 0.59], "bonded_neighbours_Å": {"Cl53": "Cu24 2.13, Cu10 2.65", "Cl45": "Cu18 2.13, Cu6 2.65", "Cu24": "Cl53 2.13, Cl84 2.23, Cl61 2.26, Cl81 2.55", "Cu18": "Cl45 2.13, Cl69 2.23, Cl39 2.26, Cl70 2.55", "Cu10": "Cl54 2.27, Cl51 2.28, Cl62 2.29, Cl59 2.32, Cl53 2.65", "Cu6": "Cl54 2.27, Cl51 2.28, Cl46 2.29, Cl43 2.32, Cl45 2.65"}, "moments_muB": {"cell": 29.0, "sizes on the other Cu": "0.57 to 0.59"}, "gap_eV": {"r²SCAN+rVV10": 0.5, "HSE06-D3(BJ)": 2.05}, "dipole_e_Å": 0.07, "positions_Å": "Cu6 9.26 7.32 13.03; Cu10 7.19 4.78 13.03; Cu18 7.91 10.75 12.78; Cu24 3.55 5.42 12.78; Cl45 7.45 8.87 11.88; Cl53 5.30 6.25 11.88"}, {"state": "CuCl₂(dmpe)", "formula": "CuP₂C₆H₁₆Cl₂", "bonded_neighbours_Å": {"Cu1": "Cl3 2.18, Cl2 2.18, P9 2.30, P4 2.32"}, "bader_charges_e": {"Cu1": 0.74, "Cl2": -0.62, "Cl3": -0.62, "P4": 1.75, "P9": 1.77}, "moments_muB": {"molecule": 1.0, "Cu1": 0.5, "Cl2": 0.15, "Cl3": 0.15}, "homo_lumo_gap_eV": {"r²SCAN+rVV10": 0.8, "HSE06-D3(BJ)": 2.21}, "positions_Å": "Cu1 10.13 7.68 7.86; Cl2 8.89 8.26 6.17; Cl3 11.48 6.36 8.95; P4 11.22 9.70 8.14; C5 11.39 10.96 6.83; C6 12.78 9.80 9.08; C7 9.98 10.47 9.27; C8 9.46 9.47 10.32; P9 8.64 8.01 9.57; C10 6.95 8.58 9.21; C11 8.45 6.87 10.97; H12 11.57 11.95 7.24; H13 12.22 10.68 6.18; H14 10.48 10.96 6.23; H15 12.71 9.15 9.95; H16 13.00 10.82 9.39; H17 13.59 9.43 8.46; H18 9.16 10.80 8.63; H19 10.40 11.35 9.75; H20 8.78 9.97 11.02; H21 10.29 9.08 10.92; H22 6.37 7.75 8.82; H23 6.46 8.99 10.10; H24 6.99 9.34 8.43; H25 7.99 7.36 11.83; H26 7.83 6.03 10.66; H27 9.44 6.48 11.23"}, {"state": "CuCl₂", "formula": "CuCl₂", "bonded_neighbours_Å": {"Cu1": "Cl2 2.03, Cl3 2.03"}, "bader_charges_e": {"Cu1": 0.87, "Cl3": -0.43}, "moments_muB": {"molecule": 1.0, "Cu1": 0.49, "Cl2": 0.26, "Cl3": 0.26}}]}, "run_times": ["r²SCAN+rVV10 relaxation in our DFT code, with the learned potential PET-MAD choosing the steps, 11 runs (87 to 114 atoms): 189 to 1,820 s each on 16 vCPUs (AMD EPYC, Intel Xeon).", "r²SCAN+rVV10 single point in our DFT code, with a search for lower electronic states, 11 runs (87 to 114 atoms): 120 to 747 s each on 16 vCPUs (AMD EPYC, Intel Xeon).", "search for low forms with the learned potential PET-MAD and D3(BJ), 5 runs (87 to 114 atoms): 1,309 to 1,837 s each on 16 vCPUs (AMD EPYC).", "search for low forms with the learned potential PET-MAD and D3(BJ) (90 atoms): 885 s on 32 vCPUs (Intel Xeon).", "rev-vdW-DF2 single point in our DFT code, with a search for lower electronic states, 4 runs (87 to 114 atoms): 92 to 1,298 s each on 16 vCPUs (AMD EPYC, Intel Xeon).", "RPBE single point in our DFT code, with a search for lower electronic states, 4 runs (87 to 114 atoms): 75 to 535 s each on 16 vCPUs (AMD EPYC, Intel Xeon).", "HSE06-D3(BJ) single point in our DFT code, with a search for lower electronic states, 3 runs (87 to 90 atoms): 19 to 24 s each on one H200.", "anneals by molecular dynamics, and relaxations with a learned potential, and not DFT, 3 runs (87 to 114 atoms): 73 to 134 s each on one shared H100.", "HSE06-D3(BJ) single point in our DFT code, with a search for lower electronic states (114 atoms): 58 s on one H100.", "search for a molecule's low forms with the learned potential OrbMol-v2, 3 runs (3 to 27 atoms): 11 to 53 s each on 8 vCPUs (AMD EPYC, Intel Xeon).", "r²SCAN+rVV10 relaxation of a molecule in our DFT code, with the learned potential OrbMol-v2 choosing the steps, 3 runs (3 to 27 atoms): 48 to 514 s each on 16 vCPUs (AMD EPYC, Intel Xeon).", "r²SCAN+rVV10 single point of a molecule in our DFT code, with a search for lower electronic states, 2 runs (24 to 27 atoms): 134 to 245 s each on 16 vCPUs (Intel Xeon).", "rev-vdW-DF2 single point of a molecule in our DFT code, with a search for lower electronic states, 2 runs (24 to 27 atoms): 66 to 78 s each on 16 vCPUs (Intel Xeon, Intel Xeon 6975P-C).", "RPBE single point of a molecule in our DFT code, with a search for lower electronic states, 2 runs (24 to 27 atoms): 31 to 78 s each on 16 vCPUs (Intel Xeon).", "HSE06-D3(BJ) single point of a molecule in our DFT code, with a search for lower electronic states, 2 runs (24 to 27 atoms): 12 to 18 s each on one H100.", "ωB97M-V single point of a molecule in our DFT code, with a search for lower electronic states, 2 runs (24 to 27 atoms): 19 to 33 s each on one H100.", "r²SCAN+rVV10 single point of a molecule in our DFT code, with a search for lower electronic states (3 atoms): 78 s on 8 vCPUs (AMD EPYC).", "rev-vdW-DF2 single point of a molecule in our DFT code, with a search for lower electronic states (3 atoms): 66 s on 8 vCPUs (AMD EPYC).", "RPBE single point of a molecule in our DFT code, with a search for lower electronic states (3 atoms): 74 s on 8 vCPUs (AMD EPYC).", "HSE06-D3(BJ) single point of a molecule in our DFT code, with a search for lower electronic states (3 atoms): 17 s on one H200.", "ωB97M-V single point of a molecule in our DFT code, with a search for lower electronic states (3 atoms): 19 s on one H200.", "r²SCAN+rVV10 single point of the bulk crystal in our DFT code, with a search for lower electronic states (3 atoms): 8 s on 16 vCPUs (AMD EPYC).", "rev-vdW-DF2 single point of the bulk crystal in our DFT code, with a search for lower electronic states (3 atoms): 7 s on 16 vCPUs (AMD EPYC).", "RPBE single point of the bulk crystal in our DFT code, with a search for lower electronic states (3 atoms): 7 s on 16 vCPUs (AMD EPYC).", "HSE06-D3(BJ) single point of the bulk crystal in our DFT code, with a search for lower electronic states (3 atoms): 12 s on one H100."]}